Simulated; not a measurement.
{"material": "amorphous SiO₂/largely crystalline HfO₂ with an oxide layer of 50% Al and 50% Bi", "family": "dipole layers between amorphous silica and largely crystalline hafnia", "design": {"dopant": "Bi", "codopant": "Al", "share": 50}, "added_cations_1e14_per_cm2": {"Al": 3.63, "Bi": 3.63}, "method": "Learned potentials made this structure. NEP89 quenched the two films, and PET-MAD relaxed them, and then, with every mass set to 25 u, melted the middle of the stack at 5000 K, held it at 3200 K for 4.5 ps, cooled it to 1400 K in 9 ps and then to 100 K, and relaxed it. r²SCAN at 500 eV (PAW, Γ point, dipole correction) then relaxed it for up to 12 steps, towards 0.12 eV/Å. Atoms tagged 0 stayed where the potentials put them, and those tagged 2 moved as one body. The undoped stacks' and crystalline oxides' values were calculated beforehand in the DFT code, with the same PAW files. A threshold shift is the vacuum step of a blank, which is the same stack with a layer of HfO₂, less this stack's.", "check_against_measurements": "This method missed its check: for six elements, differences between mean shifts were 0.32 V off, where 0.25 was allowed and predicting no change gives 0.44. That supports a large change's direction, and not its size. The other quantities are unchecked. Measured with Al alone, in other stacks: +40 mV for each 10¹⁴/cm² (Suarez-Segovia et al., IEEE Electron Device Letters), and +0.12 V for 0.56 nm of its oxide (Zheng et al., IEEE Transactions on Electron Devices, 2022). No measured shift was compared for Bi.", "limits": "There is no silicon channel, gate metal or fixed charge, and the layer was put at the interface by hand. The potentials have no explicit long-range electrostatics. PET-MAD's energies favour large dipoles more than r²SCAN's do, so it probably exaggerates differences between layers. The slab's free faces can set its gap. The melt's height is fixed by an assumed volume for each oxide, which the added thickness mostly repeats.", "note": "This is one small glass. Its step scatters from glass to glass by 0.6 to 1.2 V, depending on the layer, so only the mean of many is a prediction. A state's shares are as the DFT code divides it among the atoms, and another division would give other shares.", "zero_of_the_shifts": "The blank only adds HfO₂ to HfO₂, which should shift nothing, yet its vacuum step lies 0.26 ± 0.05 V from that of the stack with no layer, for an unknown cause. So the zero of these shifts is unsure by about that much, and those from the blank were mostly more negative than the measured ones.", "threshold_shift_of_all_cells_V": {"mean": -0.333, "standard_error": 0.073, "cells": 126, "mean_from_the_stack_with_no_layer": -0.07}, "r2SCAN": {"vacuum_step_hafnia_less_silica_eV": -1.722, "slab_gap_eV": 3.9, "highest_filled_state_shares": {"O": 0.86, "Si": 0.01, "Hf": 0.03, "Bi": 0.1, "Al": 0.0}, "lowest_empty_state_shares": {"O": 0.44, "Si": 0.02, "Hf": 0.04, "Bi": 0.48, "Al": 0.01}, "threshold_shift_V": -0.1, "largest_force_left_eV_per_angstrom": 0.049, "dopants": {"Al": {"effective_coordination_number": 3.95, "oxygen_bond_angstrom": 1.762, "share_of_its_oxygens_on_Si": 0.29, "share_of_its_oxygens_on_Hf": 0.64}, "Bi": {"effective_coordination_number": 3.45, "oxygen_bond_angstrom": 2.197, "share_of_its_oxygens_on_Si": 0.62, "share_of_its_oxygens_on_Hf": 0.54}}, "Si_O_Si_bridges": 40, "oxygens_on_one_Si": 16, "O_O_bonds": 0}, "structure_from_the_learned_potentials": {"cell_angstrom": [10.5, 10.5, 29.0], "elements": "O O Si O O O O O O Si Si Si Si O O Si O Si O O O Si Si O O Si O O Si O O O O Si O Si Si O O Si O O O O O O O O Si O O O Si O O O O Si Si Si Si O Si Si O O O O O Si O O Hf O O Hf O Hf Hf O O O Hf Hf O O Hf O Hf O Hf O O O Hf O Hf O O O O O Hf O O O O O O O O O O O O O O O O Hf O O Hf Hf O O O Hf O O Hf Hf O O O Hf O O Hf Hf O Hf Hf Hf Bi O O O O Al Al Bi O Bi O O Al O Bi O O O O Al", "tags": "11001001010010001110111011101010100111100110100101100101011000010011101021212121212121112222221211111221222211121111211111121122221122221221212211111111111111111111", "positions_angstrom": [[1.335, 7.918, 18.132], [4.337, 8.478, 9.906], [0.344, 5.976, 6.238], [9.718, 9.804, 5.426], [4.952, 2.912, 10.578], [4.152, 6.838, 7.924], [7.251, 0.693, 5.31], [0.649, 2.37, 13.385], [0.529, 8.757, 7.545], [4.358, 9.272, 11.302], [0.458, 9.596, 8.917], [3.5, 6.407, 6.497], [2.753, 5.434, 11.38], [6.832, 5.11, 6.788], [0.654, 3.058, 7.969], [5.507, 4.121, 6.656], [7.096, 10.265, 9.782], [8.147, 9.251, 10.529], [8.113, 5.472, 9.244], [6.113, 8.684, 7.93], [2.798, 1.837, 9.381], [4.806, 4.249, 9.624], [7.165, 6.189, 10.342], [4.323, 5.068, 6.04], [2.898, 6.676, 16.285], [2.746, 7.764, 15.036], [3.066, 1.173, 16.133], [5.189, 3.599, 8.164], [1.175, 2.034, 9.135], [5.562, 2.706, 5.784], [3.992, 5.743, 12.378], [8.28, 10.356, 7.514], [5.531, 8.567, 12.136], [6.818, 10.139, 8.197], [4.544, 0.043, 5.394], [3.788, 1.781, 10.695], [5.466, 3.372, 16.245], [4.504, 0.362, 11.011], [8.183, 9.654, 12.097], [5.759, 1.071, 5.947], [3.595, 9.379, 7.544], [1.919, 6.765, 11.021], [9.021, 9.0, 14.529], [9.48, 6.137, 7.167], [2.861, 2.062, 12.019], [8.721, 3.647, 7.518], [3.735, 7.748, 5.535], [9.573, 9.347, 9.766], [0.486, 8.895, 5.91], [0.632, 2.436, 10.629], [7.551, 7.763, 10.232], [1.92, 6.02, 6.715], [4.563, 8.34, 8.348], [0.125, 1.09, 16.011], [1.916, 9.595, 5.466], [3.285, 4.754, 9.976], [0.292, 7.362, 5.341], [1.646, 8.324, 11.368], [8.151, 10.116, 13.68], [8.717, 0.44, 6.042], [3.476, 9.358, 5.916], [0.119, 4.393, 5.759], [10.071, 3.192, 6.753], [1.384, 2.809, 12.053], [9.642, 1.796, 6.04], [0.574, 0.648, 8.541], [1.594, 9.123, 9.947], [0.337, 8.516, 12.265], [5.705, 5.573, 9.904], [8.234, 5.179, 7.655], [2.959, 8.988, 12.09], [5.866, 0.78, 7.544], [6.646, 5.835, 22.163], [8.106, 7.574, 18.191], [4.897, 6.949, 21.872], [5.59, 6.782, 12.94], [6.644, 4.462, 23.635], [4.902, 4.34, 19.503], [1.398, 3.172, 23.263], [1.478, 0.116, 17.946], [3.148, 4.463, 23.634], [6.407, 8.302, 19.813], [8.397, 8.422, 23.259], [3.147, 1.638, 18.293], [1.399, 9.677, 21.676], [10.117, 2.944, 19.739], [8.46, 4.074, 19.587], [2.059, 9.179, 15.361], [3.145, 5.835, 22.16], [3.146, 9.712, 23.635], [10.147, 0.589, 22.159], [10.146, 4.465, 23.636], [3.147, 2.022, 23.69], [6.647, 7.272, 23.688], [1.33, 9.339, 19.594], [1.398, 4.426, 21.679], [10.09, 6.759, 18.237], [10.027, 8.274, 19.738], [6.762, 6.872, 14.54], [4.573, 3.366, 14.89], [8.672, 1.108, 13.912], [8.395, 4.427, 21.68], [8.397, 3.171, 23.263], [3.104, 8.304, 19.948], [10.147, 2.023, 23.687], [3.146, 7.271, 23.686], [4.897, 1.7, 21.872], [10.147, 7.274, 23.687], [1.372, 2.675, 18.029], [5.122, 5.996, 18.3], [4.457, 8.464, 17.826], [8.395, 9.676, 21.675], [6.711, 0.305, 20.013], [10.211, 0.312, 19.931], [8.49, 2.606, 17.733], [3.057, 0.367, 19.968], [8.396, 6.951, 21.871], [3.136, 5.564, 19.957], [4.929, 0.594, 18.206], [6.804, 1.378, 18.25], [6.598, 3.044, 19.429], [8.378, 0.078, 18.029], [10.202, 1.451, 18.207], [6.646, 0.586, 22.162], [4.523, 3.362, 17.608], [3.242, 3.069, 19.745], [10.146, 9.715, 23.629], [1.398, 8.422, 23.259], [4.896, 9.673, 21.678], [1.398, 1.703, 21.872], [8.27, 9.267, 19.581], [1.395, 4.107, 19.565], [4.898, 4.424, 21.677], [6.647, 2.022, 23.688], [6.647, 9.713, 23.634], [4.897, 8.419, 23.261], [1.366, 5.372, 17.999], [8.396, 1.702, 21.871], [3.146, 0.586, 22.163], [3.169, 6.977, 18.342], [1.396, 6.952, 21.87], [4.749, 9.517, 19.535], [10.146, 5.837, 22.163], [4.898, 3.171, 23.261], [6.174, 8.426, 15.712], [6.827, 5.519, 20.036], [1.679, 4.413, 12.077], [10.147, 5.535, 20.0], [6.715, 4.347, 16.304], [8.405, 4.012, 16.545], [1.603, 0.131, 16.142], [1.3, 5.162, 15.757], [1.677, 6.874, 14.141], [9.939, 7.299, 13.736], [10.285, 6.554, 16.13], [9.566, 3.627, 15.342], [9.953, 2.045, 14.619], [6.068, 1.8, 16.218], [4.553, 1.274, 14.603], [4.302, 7.934, 14.528], [6.613, 10.018, 14.324], [7.138, 5.946, 11.941], [8.808, 5.089, 17.886], [6.606, 6.835, 18.858]]}, "structure_after_r2SCAN": {"cell_angstrom": [10.5, 10.5, 29.0], "elements": "O O Si O O O O O O Si Si Si Si O O Si O Si O O O Si Si O O Si O O Si O O O O Si O Si Si O O Si O O O O O O O O Si O O O Si O O O O Si Si Si Si O Si Si O O O O O Si O O Hf O O Hf O Hf Hf O O O Hf Hf O O Hf O Hf O Hf O O O Hf O Hf O O O O O Hf O O O O O O O O O O O O O O O O Hf O O Hf Hf O O O Hf O O Hf Hf O O O Hf O O Hf Hf O Hf Hf Hf Bi O O O O Al Al Bi O Bi O O Al O Bi O O O O Al", "tags": "11001001010010001110111011101010100111100110100101100101011000010011101021212121212121112222221211111221222211121111211111121122221122221221212211111111111111111111", "positions_angstrom": [[1.389, 7.749, 17.922], [4.323, 8.457, 9.901], [0.344, 5.976, 6.238], [9.718, 9.804, 5.426], [4.991, 2.889, 10.55], [4.152, 6.838, 7.924], [7.251, 0.693, 5.31], [0.735, 2.284, 13.315], [0.529, 8.757, 7.545], [4.381, 9.248, 11.288], [0.458, 9.596, 8.917], [3.5, 6.407, 6.497], [2.776, 5.433, 11.368], [6.832, 5.11, 6.788], [0.654, 3.058, 7.969], [5.507, 4.121, 6.656], [7.098, 10.259, 9.782], [8.147, 9.215, 10.484], [8.136, 5.437, 9.244], [6.113, 8.684, 7.93], [2.834, 1.809, 9.331], [4.819, 4.238, 9.622], [7.188, 6.169, 10.319], [4.323, 5.068, 6.04], [2.954, 6.498, 16.084], [2.794, 7.621, 14.869], [3.098, 1.028, 15.9], [5.189, 3.599, 8.164], [1.206, 2.026, 9.104], [5.562, 2.706, 5.784], [4.035, 5.724, 12.342], [8.28, 10.356, 7.514], [5.565, 8.53, 12.093], [6.818, 10.139, 8.197], [4.544, 0.043, 5.394], [3.832, 1.752, 10.636], [5.498, 3.239, 16.013], [4.546, 0.339, 10.991], [8.21, 9.55, 12.059], [5.759, 1.071, 5.947], [3.595, 9.379, 7.544], [1.954, 6.77, 10.999], [8.994, 8.962, 14.5], [9.48, 6.137, 7.167], [2.922, 2.045, 11.966], [8.721, 3.647, 7.518], [3.735, 7.748, 5.535], [9.572, 9.322, 9.738], [0.486, 8.895, 5.91], [0.687, 2.443, 10.593], [7.542, 7.741, 10.163], [1.92, 6.02, 6.715], [4.563, 8.34, 8.348], [0.156, 0.961, 15.827], [1.916, 9.595, 5.466], [3.297, 4.733, 9.967], [0.292, 7.362, 5.341], [1.669, 8.326, 11.364], [8.152, 10.068, 13.611], [8.717, 0.44, 6.042], [3.476, 9.358, 5.916], [0.119, 4.393, 5.759], [10.071, 3.192, 6.753], [1.45, 2.791, 12.001], [9.642, 1.796, 6.04], [0.574, 0.648, 8.541], [1.596, 9.136, 9.953], [0.37, 8.519, 12.275], [5.72, 5.556, 9.914], [8.234, 5.179, 7.655], [2.985, 8.994, 12.088], [5.866, 0.78, 7.544], [6.693, 5.65, 21.923], [8.14, 7.429, 17.956], [4.944, 6.764, 21.632], [5.641, 6.746, 12.902], [6.692, 4.277, 23.395], [4.943, 4.164, 19.268], [1.446, 2.986, 23.023], [1.524, -0.039, 17.72], [3.195, 4.277, 23.394], [6.451, 8.128, 19.589], [8.444, 8.237, 23.019], [3.194, 1.477, 18.06], [1.447, 9.492, 21.436], [10.156, 2.778, 19.501], [8.502, 3.907, 19.357], [2.074, 9.013, 15.212], [3.193, 5.65, 21.92], [3.193, 9.527, 23.395], [10.194, 0.404, 21.919], [10.194, 4.28, 23.396], [3.194, 1.836, 23.45], [6.694, 7.086, 23.448], [1.38, 9.176, 19.357], [1.445, 4.241, 21.439], [10.137, 6.603, 18.012], [10.066, 8.113, 19.495], [6.836, 6.834, 14.49], [4.593, 3.249, 14.671], [8.685, 1.061, 13.781], [8.442, 4.242, 21.44], [8.444, 2.986, 23.022], [3.165, 8.139, 19.715], [10.194, 1.838, 23.447], [3.193, 7.086, 23.445], [4.944, 1.515, 21.632], [10.194, 7.089, 23.447], [1.424, 2.513, 17.808], [5.17, 5.831, 18.09], [4.52, 8.296, 17.593], [8.442, 9.491, 21.435], [6.752, 0.138, 19.77], [10.254, 0.139, 19.694], [8.523, 2.464, 17.502], [3.102, 0.196, 19.733], [8.443, 6.766, 21.631], [3.164, 5.388, 19.716], [4.972, 0.426, 17.966], [6.839, 1.228, 17.999], [6.634, 2.877, 19.2], [8.41, -0.074, 17.79], [10.242, 1.297, 17.979], [6.694, 0.401, 21.922], [4.556, 3.216, 17.379], [3.295, 2.898, 19.517], [10.193, 9.53, 23.388], [1.445, 8.236, 23.019], [4.944, 9.488, 21.438], [1.445, 1.518, 21.632], [8.31, 9.106, 19.336], [1.438, 3.941, 19.32], [4.945, 4.239, 21.437], [6.695, 1.836, 23.448], [6.694, 9.527, 23.394], [4.944, 8.234, 23.021], [1.377, 5.202, 17.754], [8.444, 1.517, 21.631], [3.194, 0.401, 21.923], [3.219, 6.809, 18.124], [1.444, 6.766, 21.63], [4.802, 9.356, 19.301], [10.193, 5.652, 21.923], [4.945, 2.985, 23.021], [6.236, 8.401, 15.646], [6.887, 5.354, 19.804], [1.722, 4.396, 12.075], [10.193, 5.366, 19.77], [6.744, 4.217, 16.079], [8.427, 3.886, 16.336], [1.634, -0.003, 15.922], [1.337, 5.02, 15.486], [1.723, 6.75, 13.962], [9.901, 7.262, 13.669], [10.325, 6.444, 15.902], [9.632, 3.542, 15.173], [9.993, 1.955, 14.473], [6.098, 1.675, 15.995], [4.57, 1.156, 14.348], [4.365, 7.855, 14.434], [6.605, 9.996, 14.216], [7.215, 5.933, 11.914], [8.831, 4.952, 17.674], [6.656, 6.665, 18.632]]}, "run_times": ["melt and quench of 2 cells with the learned potential PET-MAD, 64 runs (164 atoms): 3,528 to 5,524 s each on 4 vCPUs (AMD EPYC).", "r²SCAN relaxation, 128 runs (164 atoms): 132 to 892 s each on 16 vCPUs (AMD EPYC, Intel Xeon).", "HSE06 single point, 4 runs (164 atoms): 434 to 742 s each on 16 vCPUs (AMD EPYC, Intel Xeon)."]}